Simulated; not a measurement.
{"step": "RhCl(PF3)2* → RhCl(PF3)* + PF3*", "covered_by": "CO*, 13 in the cell, or 7.3 a nm²", "face": "Rh(211)", "about": "Part of a network of reactions for the thermal atomic layer deposition of Rh on itself. The slab was cut from the crystal at rev-vdW-DF2's lattice (a = 3.811 Å), and is 8.4 Å thick, with its lowest 50% of atoms held. It has (111) terraces three atoms wide, between (100) steps. In rev-vdW-DF2's tests of this slab with Cl, CO and an adatom, a finer k-mesh than the energies' moved an energy of adsorption by up to 0.02 eV (1.3%), a wider cell (where the site was the same) by 0.006 eV (0.4%), and more held layers by 0.03 eV (1.7%), where the percentages are of those energies' mean size. The clean slab has no moment in rev-vdW-DF2, but r²SCAN+rVV10 has a magnetic state that is 2 meV an atom lower, which isn't used.", "method": "Plane-wave PAW DFT in our DFT code. rev-vdW-DF2 made the structures and vibrations, from starts that learned potentials proposed, and r²SCAN+rVV10, optB88-vdW and RPBE are single points on those structures. optB88-vdW is close kin to rev-vdW-DF2, so their agreement shows little. RPBE has no dispersion, so it binds large fragments too weakly, to the slab and to each other. A star marks what is adsorbed. Energies are electronic, with no zero-point energy unless they say so. PET-MAD ran with D3 dispersion. The slab is Rh120, with its lowest 60 atoms held, in a cell of 1.78 nm² by 25 Å, with a dipole correction. Its k-mesh is 2×2 shifted for structures and 2×2 shifted for energies, which are extrapolated from a Gaussian smearing of 0.2 eV. Each energy had a search for lower electronic states. rev-vdW-DF2's also tested for a magnet, and the other methods have spin only where it found one. In a bond or a structure the slab's atoms are marked (s) and the layer's (l), and z is from the slab's highest atom under the layer alone. Atoms count as bonded within 1.22 times the sum of their covalent radii plus 0.1 Å, and hollows of different stacking aren't told apart. Wavenumbers are with the slab held still, so by the reduced mass the stretch of a bond to one of its atoms is too low, by up to about half where that atom is much the lighter. The layer is held still too, so the stretch of a heavy atom's bond to one of its light atoms can be several times too low. The layer's copies are spectators, and whatever the equation names is added to them. Every structure has that same count, which stay whole on the slab but are arranged anew, and its energy is taken against the layer alone, as its own search arranged it, which needn't be the lowest way. What is added can squeeze the spectators into the rest of a small cell, which can cost more than on a wide face at this coverage. Only a metal atom that is added, bare or in a complex, may bond to spectators, and not if one of its ligands is their like. Any other bond to one counts as another species, and so as another step. Whether such a layer would form, or last at a process's temperature, isn't tested here. Each reactant and product is at its lowest found, in a cell of its own with the whole layer. But RhCl(PF3)2* was sought by landing the free molecule, so a lower form may lie behind a barrier. A path may pass through such a form, and the values still count from the given one.", "the_layer_alone_in_rev-vdW-DF2": {"copies_by_their_bonds": {"C to 2 Rh": 9, "C to 3 Rh": 4}}, "search": "The learned potential PET-MAD began 18 scans and 40 guesses with the bonds half made, tried tops in 96 further arrangements of the spectators, and refined the lowest. DFT tried 3 of its lowest paths, and a lower one may exist. Moves between sites, of the spectators too, are taken to be faster than the step.", "known_errors": ["Against 15 barriers of small molecules on Ru, Rh, Ir and NiAl, derived from measurements (three are those of functionals that match molecular beams, one of them RPBE), the mean absolute error was 0.41 eV (46% of the mean size) in rev-vdW-DF2, 0.50 (55%) in r²SCAN+rVV10, 0.35 (39%) in optB88-vdW and 0.16 (18%) in RPBE. On average rev-vdW-DF2 put the 7 from the gas 0.56 eV (77%) too low, the 5 splittings on the surface 0.29 eV (31%) too low and the 3 recombinations 0.28 eV (22%) too high. In rev-vdW-DF2, 29 differences between them of over 0.2 eV (0.87 on average) were 58% off, and 86% had the right sign. So rev-vdW-DF2 missed our pass mark (0.2 eV and 25%, with differences under 50% off and 85% right in sign). RPBE met it. Trends between faces are barely tested. No measured case had a halogen, a precursor or a large ligand, or was on Mo or a silicide.", "In all 26 whole reactions that were checked against tabulated enthalpies (of metal halides, carbonyls and RuO₄), all four methods put the way from the gaseous precursor to the film too far uphill, by a mean 1.6 to 1.9 eV a molecule (47% to 57% of the mean size). Their spread doesn't show this error, and how it's shared among the steps is unknown.", "That check is of clean faces. Among spectators only two values were checked, water's binding among O on Ru and CO's barrier to burning among O on Rh (with 0.44 of a layer, against the measured 0.5), and the mean absolute error was 0.18 eV (20% of the mean size) in rev-vdW-DF2, 0.33 (37%) in r²SCAN+rVV10, 0.18 (21%) in optB88-vdW and 0.27 (30%) in RPBE. These are too few for a pass.", "A lower arrangement may exist. A fragment that is no step's reactant has seldom had such a start.", "Of 161 random states and tops on covered faces, a search twice as long from another seed found one lower by over 0.1 eV for 29 (18%), by 1.12 eV at most, and only a higher one for 25. It found one for 1 of the 2 that had none.", "In 14 random cases with no spin in the narrower cells, VASP's r²SCAN+rVV10 gave the saddles' heights over their two ends within 0.008 eV of this program's on average (1.0% of their mean size), and 0.04 eV at worst."], "outcome": "The top is a saddle that was converged on DFT's forces, with a negative curvature along its mode. DFT relaxations from its two sides gave the structures before and after it. Those could stop at 0.05 eV/Å, so either may be a shelf and no true minimum.", "top_above_the_reactants_eV": {"covered": {"rev-vdW-DF2": 0.09, "r²SCAN+rVV10": 0.08, "optB88-vdW": 0.14, "RPBE": 0.23, "range": "0.15 eV, 111% of their mean size (0.06 eV without RPBE)"}}, "top_above_the_free_molecule_eV": {"covered": {"rev-vdW-DF2": -3.05, "r²SCAN+rVV10": -3.7, "optB88-vdW": -3.13, "RPBE": -0.02, "range": "3.68 eV, 149% of their mean size (0.65 eV without RPBE)", "signs": "too near zero to tell"}}, "entrance": "PET-MAD pressed the molecule through the layer onto the slab and lifted it off in several ways, and DFT relaxed only the highest point of the lowest one or two, with the height of its centre held and springs that keep its bonds from stretching far, which can raise it. A point whose layer then moved by over 0.8 Å is passed over, so the easiest way in may be lower. It lay 4.5 Å from the slab, and at 0.24 eV against the free molecule in rev-vdW-DF2. It was still 1.5 Å above the layer there, so that energy probably comes from bending the molecule or rearranging the layer, which weren't told apart. It may be a real cost of getting ready to bind, or may be the search's.", "rates": {"about": "By transition-state theory, at kT/h over the highest in free energy of the top and the two sides, with no tunnelling, diffusion or count of equivalent paths. Where two fragments meet, a constant is per site, and is to be multiplied by both coverages. The adsorbate's atoms vibrate harmonically on a rigid slab, with imaginary modes and those under 50 cm⁻¹ raised to that, which understates the entropy of what is loosely bound. They leave out the layer's own vibrations and the entropy of its arrangements. The products apart have no energy here, so no rise to them is counted.", "°C": [200, 300, 400], "forward": {"rev-vdW-DF2_zero_point_change_to_the_top_eV": -0.01, "rev-vdW-DF2_prefactor_over_the_top_at_300_°C_per_s": "2.2e+12", "log10_rate_constant_per_s": {"rev-vdW-DF2": [11.5, 11.7, 11.8], "r²SCAN+rVV10": [11.6, 11.7, 11.8], "optB88-vdW": [11.0, 11.2, 11.4], "RPBE": [10.0, 10.4, 10.7], "range": [1.6, 1.3, 1.1], "range_without_RPBE": [0.6, 0.5, 0.4]}}, "from_the_gas": {"about": "Of an ideal gas that is trapped at every collision, and then either leaves or takes this step, on 15 sites a nm². It assumes a free way to where the path begins, which may be a ready hole in the layer, so the real chance may be orders of magnitude lower.", "collisions_per_site_and_s_at_10_Pa": [4600.0, 4100.0, 3800.0], "log10_chance_per_collision_if_the_way_in_is_free": {"rev-vdW-DF2": [0.0, 0.0, 0.0], "r²SCAN+rVV10": [0.0, 0.0, 0.0], "optB88-vdW": [0.0, 0.0, 0.0], "RPBE": [-6.8, -6.7, -6.5], "range": [6.8, 6.7, 6.5], "range_without_RPBE": [0.0, 0.0, 0.0]}}}, "in_rev-vdW-DF2": {"apart": {"RhCl(PF3)2*": "Rh to 5 Rh; Cl to 1 Rh; P to 1 Rh"}, "along_the_path": {"before": {"eV_against_the_top_on_the_structures_mesh": -0.04, "parting_Rh1–P8_Å": 2.3, "bonded": "Rh to 5 Rh; Cl to 1 Rh; P to 1 Rh"}, "top": {"eV_against_the_top_on_the_structures_mesh": 0.0, "parting_Rh1–P8_Å": 2.58, "bonded": "Rh to 5 Rh; Cl to 1 Rh; P to 1 Rh"}, "after": {"eV_against_the_top_on_the_structures_mesh": -0.25, "parting_Rh1–P8_Å": 3.31, "bonded": "Rh to 5 Rh; Cl to 1 Rh; P to 1 Rh"}}, "at_the_top": {"bonds_to_the_slab_Å": {"Rh1–Rh(s)": [2.67, 2.67, 2.68, 2.7, 2.74], "Cl2–Rh(s)": [2.38], "P8–Rh(s)": [2.31]}, "own_bonds_Å": {"Rh1–Cl2": 2.46, "Rh1–P4": 2.19, "F3–P4": 1.57, "P4–F5": 1.56, "P4–F6": 1.59, "Rh1–P8": 2.58, "F7–P8": 1.58, "P8–F9": 1.6, "P8–F10": 1.58}, "bader_charge_e": -0.17, "bader_charges_e": {"Rh1": 0.05, "Cl2": -0.36, "F3": -0.78, "P4": 2.48, "F5": -0.78, "F6": -0.81, "F7": -0.79, "P8": 2.38, "F9": -0.78, "F10": -0.78}, "work_function_eV": {"the_layer_alone": 6.81, "with_it": 6.71}, "wavenumbers_cm-1": "73i 19 43 62 72 78 84 106 124 125 148 175 182 196 209 215 234 257 319 342 362 380 478 488 758 770 781 832 845 864", "to_the_nearest_spectators_Å": ["F7–O(l) 2.72", "F5–O(l) 2.98", "F3–O(l) 3.05"], "structure_Å": "Rh1 0.00 0.00 0.72; Cl2 1.60 -1.76 1.33; F3 1.62 1.40 3.13; P4 0.39 1.58 2.18; F5 -0.69 1.96 3.24; F6 0.69 3.06 1.69; F7 -1.59 -2.81 2.66; P8 -1.69 -1.32 2.14; F9 -0.96 -0.74 3.44; F10 -3.14 -0.94 2.62; Rh(s) -0.29 1.43 -1.60; Rh(s) 0.23 -1.22 -1.65; Rh(s) 2.07 0.54 -0.89; Rh(s) -2.40 0.96 -0.08; Rh(s) -1.90 -1.68 -0.13; Rh(s) 2.58 -2.12 -0.81; O(l) -0.65 -5.36 2.55; O(l) -3.56 2.03 2.42; O(l) 4.61 1.02 2.63"}}, "notes": ["On the clean face's lowest proposed path DFT found no saddle, as it only falls towards the products, so there is no top to compare."], "doubts": ["Some of these results are doubtful; see the notes after them."], "notes_on_the_results": {"doubts": ["On PET-MAD 12 of 56 starts of RhCl(PF3)2* broke up, so it may split where it reaches the slab, as most of those starts put it in a ready hole in the layer. Its state is only the lowest that stayed whole.", "RhCl(PF3)2* on the clean face is 0.16 eV higher in rev-vdW-DF2 in the lowest pose found with no bond past the usual limit.", "In rev-vdW-DF2 3 of 5 starts of RhCl(PF3)2* on the clean face didn't stay as they were. The lowest of those became Rh(PF3)* + PF3* + Cl*, 0.68 eV below the given state, which may be short-lived.", "On PET-MAD 63 of 112 starts of RhCl(PF3)2* on the clean face broke up, so it may split as it lands. Its state is only the lowest that stayed whole."]}, "run_times": ["a search for a fragment's layers with the learned potential PET-MAD (192 atoms): 8,826 s on 16 vCPUs (AMD EPYC).", "anneals by molecular dynamics, and relaxations with a learned potential, and not DFT (146 atoms): 90 s on one shared H100.", "relaxations with a learned potential, and not DFT (146 atoms): 2 s on one shared H100.", "rev-vdW-DF2 relaxation of a slab in our DFT code, 4 runs (146 atoms): 480 to 1,630 s each on 16 vCPUs (AMD EPYC, Intel Xeon).", "rev-vdW-DF2 single point on a slab in our DFT code, with a search for lower electronic states, 3 runs (146 to 156 atoms): 99 to 512 s each on 16 vCPUs (AMD EPYC).", "a search for a fragment's poses with the learned potential PET-MAD (130 atoms): 2,266 s on 16 vCPUs (AMD EPYC).", "a search for a step's saddles with the learned potential PET-MAD, 2 runs (130 to 156 atoms): 1,626 to 4,501 s each on 16 vCPUs (Intel Xeon).", "a search for a fragment's poses among spectators with the learned potential PET-MAD (156 atoms): 1,688 s on 16 vCPUs (AMD EPYC).", "rev-vdW-DF2 search for a saddle and its ends in our DFT code, with the learned potential PET-MAD choosing the steps (156 atoms): 7,414 s on 16 vCPUs (Intel Xeon).", "r²SCAN+rVV10 single point on a slab in our DFT code, with a search for lower electronic states, 2 runs (146 to 156 atoms): 263 to 916 s each on 16 vCPUs (AMD EPYC, Intel Xeon).", "optB88-vdW single point on a slab in our DFT code, with a search for lower electronic states, 2 runs (146 to 156 atoms): 159 to 268 s each on 16 vCPUs (Intel Xeon).", "RPBE single point on a slab in our DFT code, with a search for lower electronic states, 2 runs (146 to 156 atoms): 132 to 321 s each on 16 vCPUs (AMD EPYC, Intel Xeon).", "rev-vdW-DF2 force constants of an adsorbate by finite differences in our DFT code, 2 runs (156 atoms): 915 to 1,179 s each on 16 vCPUs (AMD EPYC)."]}